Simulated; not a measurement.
{"formula": "Rb2Te", "space_group": "Fm-3m", "property": "electronic permittivity and Born charges", "method": {"name": "HSE06 perturbation theory, with the ions held, on the structure from r²SCAN+rVV10", "program": "dft", "known_error": "In our tests of HSE06 on 19 crystals without moments, the electronic permittivity was typically 2% from the measured one, and at worst 35% too low."}, "notes": ["The indices and the reflectance, at normal incidence, hold well below the gap and above the vibrations, and the polarisability is by Clausius and Mossotti's relation.", "The structure's stability wasn't tested in HSE06.", "The values leave out spin–orbit coupling.", "The remaining notes are on the crystal's structure and ground state.", "A real form can lie above another if it is made at high pressure or temperature. DFT can also misrank two forms, as r²SCAN puts rutile above anatase, and hcp Co above bcc.", "The gap in r²SCAN+rVV10 is typically 20 to 30% too narrow, by our tests.", "With spin–orbit coupling a gap in r²SCAN+rVV10 is usually too narrow, so it needn't be nearer the real one than the gap without."], "caution": "The crystal's structure or ground state is in some doubt; see the notes after the results.", "values": {"electronic_permittivity": 3.18, "refractive_index": 1.78, "principal_refractive_indices": [1.782, 1.782, 1.782], "birefringence": 0.0, "reflectance_below_the_gap": 0.079, "electronic_polarisability_Å3_per_formula_unit": 15.3, "electronic_permittivity_tensor": [[3.18, 0, 0], [0, 3.18, 0], [0, 0, 3.18]], "born_charges_e": [{"site": "Rb", "mean": 0.98}, {"site": "Te", "mean": -1.96}]}, "structure": {"cell": {"a": 8.476}, "sites": [["Rb", "8c", 0.25, 0.25, 0.25], ["Te", "4a", 0, 0, 0]], "relaxed_in": "r²SCAN+rVV10", "starting_structure": "a calculated one from the Materials Project"}, "ground_state": {"method": "r²SCAN+rVV10", "program": "dft", "energy_above_hull_meV_per_atom": 8, "magnetic_order": "none"}, "notes_on_the_results": {"notes": ["The remaining notes are on the crystal's structure and ground state.", "The crystal lies 8 meV per atom above another structure of this formula, one from the Materials Project in space group Pnma."]}, "run_times": {"this_property": ["HSE06 single point (3 atoms, 3×3×3 k-mesh): 6 s on 16 vCPUs (AMD EPYC).", "HSE06 DFPT permittivity and Born charges with their ground state (3 atoms, 3×3×3 k-mesh, further k-points of its own for the field's response): 18 s on 16 vCPUs (AMD EPYC).", "Together these used 6.4 vCPU-minutes."]}}